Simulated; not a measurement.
{"formula": "C4H4BrCu3N6", "space_group": "P-1", "property": "effective masses", "method": {"name": "r²SCAN+rVV10 without spin–orbit coupling or phonons, as the bare bands' conductivity masses, averaged over each edge's carriers at 300 K", "program": "The DFT code and BoltzTraP2 26.3.1", "known_error": "We have no test on bands as narrow as its holes', whose masses depend strongly on the functional, and whose real carriers often hop as small polarons, while in our tests the electrons' masses of 12 semiconductors were 8% off HSE06's."}, "notes": ["A carrier's mass is the harmonic mean over directions.", "The distance to the next band is the least at one k-point, among the states within 0.1 eV of the edge.", "A density-of-states mass gives the effective density of states at 300 K, and can lie under the conductivity mass where a band isn't parabolic.", "Values are capped at 50 mₑ. A heavier mass is only rough, and the interpolation's noise can make it far too light.", "Coordinates of k are in the reciprocal axes of the conventional cell.", "The remaining notes are on the crystal's structure and ground state.", "r²SCAN binds monovalent Cu in halides too weakly against divalent Cu and the metal, by 0.3 to 0.5 eV for each Cu atom in our tests against measurement. So it makes the real CuCl, CuBr and CuI unstable, and halides with less Cu too stable.", "r²SCAN+rVV10 puts Cu's and Ag's filled d levels too high, so such a compound's gap is typically 0.6 to 1.1 eV too narrow, and can close."], "caution": "The crystal's structure or ground state is in some doubt; see the notes after the results.", "structure": {"cell": {"a": 7.162, "b": 8.592, "c": 14.029, "alpha": 85.28, "beta": 83.91, "gamma": 81.84}, "sites": [["Cu", "2i", 0.0342, 0.1492, 0.1931], ["Cu", "2i", 0.139, 0.0911, 0.6855], ["Cu", "2i", 0.2083, 0.4069, 0.0716], ["Cu", "2i", 0.2996, 0.5121, 0.4769], ["Cu", "2i", 0.3192, 0.9303, 0.2885], ["Cu", "2i", 0.3845, 0.8639, 0.84], ["C", "2i", 0.0062, 0.6473, 0.191], ["C", "2i", 0.1101, 0.6537, 0.6434], ["C", "2i", 0.2018, 0.9632, 0.0255], ["C", "2i", 0.2315, 0.8272, 0.5493], ["C", "2i", 0.2931, 0.208, 0.404], ["C", "2i", 0.3029, 0.6483, 0.1848], ["C", "2i", 0.3166, 0.1494, 0.9408], ["C", "2i", 0.4683, 0.3462, 0.3112], ["N", "2i", 0.0311, 0.7694, 0.2377], ["N", "2i", 0.0784, 0.7856, 0.6881], ["N", "2i", 0.1567, 0.8984, 0.6274], ["N", "2i", 0.1646, 0.0887, 0.0767], ["N", "2i", 0.1723, 0.5684, 0.1565], ["N", "2i", 0.2055, 0.6739, 0.5561], ["N", "2i", 0.2234, 0.7704, 0.2335], ["N", "2i", 0.239, 0.2094, 0.0217], ["N", "2i", 0.2967, 0.9959, 0.9397], ["N", "2i", 0.3546, 0.3504, 0.394], ["N", "2i", 0.3633, 0.1212, 0.3317], ["N", "2i", 0.4778, 0.2104, 0.2719], ["H", "2i", 0.0661, 0.5436, 0.6731], ["H", "2i", 0.1299, 0.3868, 0.8175], ["H", "2i", 0.1587, 0.8495, 0.0479], ["H", "2i", 0.1975, 0.1703, 0.4633], ["H", "2i", 0.3097, 0.8824, 0.4888], ["H", "2i", 0.3861, 0.2153, 0.8824], ["H", "2i", 0.4532, 0.6149, 0.1691], ["H", "2i", 0.4531, 0.5603, 0.7184], ["Br", "2i", 0.2618, 0.5973, 0.9116], ["Br", "2i", 0.39, 0.2664, 0.6419]], "relaxed_in": "r²SCAN+rVV10", "starting_structure": "a measured one from the Crystallography Open Database"}, "values": {"electron_mass_mₑ": 2.1, "electron_masses_by_direction_mₑ": {"at 2° from [1−1−1]": 1.1, "at 30° from [11−1]": 2.5, "at 24° from a": 8.8}, "electron_density_of_states_mass_mₑ": 3.4, "effective_density_of_conduction_states_at_300_K_per_cm3": 1.6e+20, "conduction_bottom_at": "near k = (0.28, −0.1, 0.24)", "distance_to_the_next_conduction_band_eV": 0.06, "hole_mass_mₑ": 24, "hole_masses_by_direction_mₑ": {"at 13° from [110]": 16, "at 10° from [1−10]": 19, "at 10° from c": "over 50"}, "hole_density_of_states_mass_mₑ": 8.5, "effective_density_of_valence_states_at_300_K_per_cm3": 6.2e+20, "valence_top_at": "zone-boundary point k = (0.5, 0.5, 0)", "distance_to_the_next_valence_band_eV": 0.05}, "ground_state": {"method": "r²SCAN+rVV10", "program": "dft", "energy_above_hull_meV_per_atom": 212, "magnetic_order": "none"}, "notes_on_the_results": {"notes": ["Holes, whose edge lies at the zone-boundary point k = (0.5, 0.5, 0): 16.0 mₑ at 13° from [110], 19.0 at 10° from [1−10] and 100 at 10° from c, with a harmonic mean of 24.1. Their density-of-states mass, with all bands and valleys, is 8.50 mₑ. At the edge's own wavevector, the next band lies 0.13 eV lower. Among the states within 0.1 eV of the edge, that vertical distance falls to about 0.05 eV.", "The remaining notes are on the crystal's structure and ground state.", "Its volume ends 6% smaller than in the measured structure from which it began."]}, "run_times": {"this_property": ["r²SCAN+rVV10 single point with band energies, 6 runs (72 atoms, 18 k-points): from 10 s (bands at 2 k-points) to 4.5 min (bands at 271 k-points) on 16 vCPUs, summing to 11 min.", "BoltzTraP2, band interpolation and Boltzmann transport (72 atoms, 10 bands, 551 irreducible k-points): 8 s on 4 vCPUs (Intel Xeon).", "Together these used 3.0 vCPU-hours."]}}